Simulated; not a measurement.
{"formula": "Sr2Pa(SH)S4", "space_group": "Cmc2_1", "property": "relaxed structure and formation energy", "method": {"name": "r²SCAN", "program": "dft", "known_error": "On compounds of Pa to Cm in our tests, with or without rVV10, it missed over 50 measured formation enthalpies by 0.07 to 0.08 eV per atom and 147 volumes by 2.2% on average. Its competing phases and elements may have used any of our builds. Put on one zero, their energies agreed within 0.13 meV per atom in nine of ten, but about one magnetic run in fifty ended in another state."}, "notes": ["A learned potential took the relaxation's first steps, and DFT finished it. No distortion of lower symmetry was looked for, except any that an order of spins or orbitals brings, so the crystal may be unstable against one.", "The values with spin–orbit coupling rest on a further run, with no atom moved. All the others leave it out. With Pa to Cm we haven't tested the coupling's effect on the formation energy against measurement, and it can differ much between functionals and between programs.", "The hull is built from a list of measured and predicted phases of these elements, in the same method. Most of those were relaxed by a learned potential and then loosely by DFT, which in a few left the potential's cell as it was.", "In our tests the cohesive energies of Th to Cm missed by up to 1 eV per atom.", "A label such as Sr1 counts that element's sites, in the structure's order.", "Our list of phases has no other structure of this formula, so none was compared.", "Few compounds of Pa have been made, so a missing competing phase is likelier than usual.", "Protactinium has no stable isotope, so this crystal is radioactive.", "The gap in r²SCAN is typically 20 to 30% too narrow, by our tests.", "With spin–orbit coupling a gap in r²SCAN is usually too narrow, so it needn't be nearer the real one than the gap without."], "values": {"formation_energy_eV_per_atom": -1.828, "energy_above_hull_meV_per_atom": 0, "cohesive_energy_eV_per_atom": 4.84, "band_gap_eV": 1.75, "gap_is_direct": false, "least_direct_gap_eV": 1.88, "density_g_per_cm3": 4.41, "volume_Å3_per_atom": 23.73, "magnetic_order": "none", "formation_energy_with_spin_orbit_eV_per_atom": -1.835, "band_gap_with_spin_orbit_eV": 1.52, "least_direct_gap_with_spin_orbit_eV": 1.71, "dimensions_of_bonding": 3, "is_polar": true, "nearest_neighbours_Å": {"H–S": 1.35, "Pa–S": 2.46, "Sr–S": 2.99}, "neighbours": {"Sr1 and Sr2": "8 S at 2.99 to 3.49 Å [more S from 4.14 Å]", "Pa": "6 S at 2.46 to 2.73 Å [PaS₆ octahedron, uneven bonds, angles 82 to 99°]", "H": "1 S at 1.35 Å, facing 2 S at 2.92 Å (S–H···S 135°)", "S1": "1 Pa at 2.46 Å and 2 Sr at 3.15 and 3.49 Å", "S2 and S3": "2 Pa at 2.71 to 2.73 Å (98 to 99° apart) and 3 Sr at 3.12 to 3.44 Å", "S4": "1 Pa at 2.65 Å and 4 Sr (2 at 3.04 and 2 at 3.07 Å)", "S5": "1 H at 1.35 Å and 4 Sr (2 at 2.99 and 2 at 3.03 Å)"}, "shortest_distances_of_other_pairs_Å": {"Sr–Pa": 3.91}, "lowest_mixture_of_other_formulas": [{"formula": "SrPa2S6", "space_group": "P-31m", "share_of_atoms": 0.5, "formation_energy_eV_per_atom": -1.946, "structure_is_from": "Alexandria"}, {"formula": "SrS", "space_group": "Fm-3m", "share_of_atoms": 0.278, "formation_energy_eV_per_atom": -2.464, "structure_is_from": "the Materials Project"}, {"formula": "Sr(H2S)(SH)2", "space_group": "Pmc2_1", "share_of_atoms": 0.222, "formation_energy_eV_per_atom": -0.748, "structure_is_by_analogy": true}], "energy_above_that_mixture_meV_per_atom": -4}, "structure": {"cell": {"a": 4.117, "b": 17.076, "c": 12.152}, "sites": [["Sr", "4a", 0, 0.1068, 0], ["Sr", "4a", 0, 0.1245, 0.3579], ["Pa", "4a", 0, 0.1955, 0.664], ["H", "4a", 0, 0.4728, 0.2934], ["S", "4a", 0, 0.0538, 0.6276], ["S", "4a", 0, 0.2891, 0.0178], ["S", "4a", 0, 0.3059, 0.3093], ["S", "4a", 0, 0.3507, 0.6739], ["S", "4a", 0, 0.4992, 0.8974]], "relaxed_in": "r²SCAN", "before_relaxation": {"source": "a calculated one from the Alexandria database", "space_group": "Cmc2_1", "cell": {"a": 4.128, "b": 17.193, "c": 12.22}, "sites": [["Sr", "4a", 0, 0.105, 0], ["Sr", "4a", 0, 0.1254, 0.3584], ["Pa", "4a", 0, 0.1981, 0.6607], ["H", "4a", 0, 0.4717, 0.2897], ["S", "4a", 0, 0.0573, 0.6184], ["S", "4a", 0, 0.2856, 0.0156], ["S", "4a", 0, 0.3053, 0.304], ["S", "4a", 0, 0.3525, 0.6732], ["S", "4a", 0, 0.4998, 0.8934]]}}, "notes_on_the_results": {"notes": ["Through its 8 S, Sr1 shares faces with 3 Sr, edges with 3 Sr and 3 Pa, and corners with 4 Sr and 3 Pa. Through its 8 S, Sr2 shares faces with 3 Sr and 1 Pa, edges with 3 Sr and 2 Pa, and corners with 4 Sr and 2 Pa. Through its 6 S, Pa shares a face with 1 Sr, edges with 5 Sr and 2 Pa, and corners with 5 Sr.", "The formation energy is relative to fcc Sr (ferromagnetic in r²SCAN, unlike the real metal; the moments lower that metal by about 8 meV per Sr atom), tetragonal Pa, H₂ molecules and orthorhombic S₈.", "No moments survive from a start with parallel spins.", "The band gap is indirect, from Γ to a point near k = (0.39, 1, 0). The least direct gap lies at the zone-boundary point k = (0, 1, 0). Here k is in the reciprocal axes of the conventional cell."]}, "run_times": {"relaxation_and_ground_state": ["The learned potential PET-MAD, first guess at the structure, which DFT may not use (18 atoms): 20 s on 4 vCPUs (AMD EPYC).", "r²SCAN single point, 3 runs (18 atoms): from 28 s (20 k-points) to 75 s (120 k-points) on 4 vCPUs (Intel Xeon), summing to 2.5 min.", "r²SCAN relaxation (18 atoms, 24 k-points, 7 steps): 54 s on 4 vCPUs (Intel Xeon).", "r²SCAN single point with band energies (18 atoms, 24 k-points, bands at 49 k-points): 24 s on 16 vCPUs (Intel Xeon).", "r²SCAN single point with band energies (18 atoms, 24 k-points, bands at 21 k-points): 44 s on 4 vCPUs (Intel Xeon).", "r²SCAN+SOC single point with band energies, 2 runs (18 atoms, 20 k-points): 27 s (bands at 10 k-points) and 45 s (with a search for the band edges over many further k-points) on 16 vCPUs (Intel Xeon).", "Together these used 43 vCPU-minutes."]}}